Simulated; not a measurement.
{"formula": "Ti2CoNiPt2Al2", "space_group": "P-4m2", "property": "relaxed structure and formation energy", "method": {"name": "r²SCAN", "program": "dft", "known_error": "On magnetic metals in our tests, it missed measured formation enthalpies by 0.08 eV per atom and volumes by 2% on average. Its competing phases and elements may have used any of our builds. Put on one zero, their energies agreed within 0.13 meV per atom in nine of ten, but about one magnetic run in fifty ended in another state."}, "notes": ["A learned potential took the relaxation's first steps, and DFT finished it. No distortion of lower symmetry was looked for, except any that an order of spins or orbitals brings, so the crystal may be unstable against one.", "The values with spin–orbit coupling rest on a further run, with no atom moved and the spins started along c. All the others leave it out.", "The hull is built from a list of measured and predicted phases of these elements, in the same method. Most of those were relaxed by a learned potential and then loosely by DFT, which in a few left the potential's cell as it was.", "In our tests the cohesive energies of 22 transition metals missed by 0.4 eV per atom on average, and a compound carries its elements' errors in proportion.", "The states at the Fermi level are averaged over about 0.1 eV.", "A label such as Pt1 counts that element's sites, in the structure's order.", "Our list of phases has no other structure of this formula, so none was compared.", "r²SCAN puts the magnetic metals Cr, Fe and Co too low in energy beside many of their compounds, so one that has been made can seem unstable, most of all where that element is among its competing phases. In our tests, the formation energies of CoSb, Co₂P, Zr₂Co, HfCo₂, FeGe, FeSi and Cr₃Si lay about 0.1 to 0.2 eV per atom above measured ones, but those of Pt's alloys with Cr or Fe (CrPt₃, FePt, FePt₃ and Fe₃Pt) lay about as far below.", "r²SCAN can give a metal moments that are too large, or that the real one lacks, and can choose the wrong order."], "caution": "Some of these results are doubtful; see the notes after them.", "structure": {"cell": {"a": 4.311, "c": 5.994}, "sites": [["Ti", "2g", 0, 0.5, 0.2524], ["Co", "1a", 0, 0, 0], ["Ni", "1c", 0.5, 0.5, 0.5], ["Pt", "1b", 0.5, 0.5, 0], ["Pt", "1d", 0, 0, 0.5], ["Al", "2g", 0, 0.5, 0.75]], "relaxed_in": "r²SCAN", "before_relaxation": {"source": "a calculated one from the Open Quantum Materials Database", "space_group": "P-4m2", "cell": {"a": 4.296, "c": 6.077}, "sites": [["Ti", "2g", 0, 0.5, 0.2492], ["Co", "1a", 0, 0, 0], ["Ni", "1c", 0.5, 0.5, 0.5], ["Pt", "1b", 0.5, 0.5, 0], ["Pt", "1d", 0, 0, 0.5], ["Al", "2g", 0, 0.5, 0.75]]}}, "values": {"formation_energy_eV_per_atom": -0.859, "energy_above_hull_meV_per_atom": 0, "cohesive_energy_eV_per_atom": 5.52, "band_gap_eV": 0.0, "states_at_fermi_level_per_eV_per_atom": 0.45, "unenhanced_sommerfeld_coefficient_mJ_per_K2_per_mol_of_atoms": 1.05, "density_g_per_cm3": 9.8, "volume_Å3_per_atom": 13.93, "magnetic_order": "antiferromagnetic", "kind_of_order_is_decided_in_this_method": false, "net_moment_μB_per_formula_unit": 0.0, "formation_energy_with_spin_orbit_eV_per_atom": -0.855, "band_gap_with_spin_orbit_eV": 0.0, "states_at_fermi_level_with_spin_orbit_per_eV_per_atom": 0.44, "dimensions_of_bonding": 3, "is_polar": false, "nearest_neighbours_Å": {"Ti–Ni": 2.62, "Ti–Pt": 2.62, "Co–Al": 2.63, "Pt–Al": 2.63}, "neighbours": {"Ti": "2 Ni at 2.62 Å, 4 Pt (2 at 2.62 and 2 at 2.63 Å), 2 Co at 2.63 Å and 6 Al (1 at 2.98, 1 at 3.01 and 4 at 3.05 Å)", "Co": "4 Al at 2.63 Å, 4 Ti at 2.63 Å and 6 Pt (2 at 3.00 and 4 at 3.05 Å)", "Ni": "4 Ti at 2.62 Å, 4 Al at 2.63 Å and 6 Pt (2 at 3.00 and 4 at 3.05 Å)", "Pt1": "4 Al at 2.63 Å, 4 Ti at 2.63 Å, 2 Ni at 3.00 Å and 4 Co at 3.05 Å", "Pt2": "4 Ti at 2.62 Å, 4 Al at 2.63 Å, 2 Co at 3.00 Å and 4 Ni at 3.05 Å", "Al": "2 Co at 2.63 Å, 4 Pt at 2.63 Å, 2 Ni at 2.63 Å and 6 Ti (1 at 2.98, 1 at 3.01 and 4 at 3.05 Å)"}, "lowest_mixture_of_other_formulas": [{"formula": "PtAl", "space_group": "P2_13", "share_of_atoms": 0.25, "formation_energy_eV_per_atom": -1.11, "structure_is_from": "the Materials Project"}, {"formula": "Co2TiAl", "space_group": "Fm-3m", "share_of_atoms": 0.25, "formation_energy_eV_per_atom": -0.604, "structure_is_from": "the Materials Project"}, {"formula": "Ni2TiAl", "space_group": "Fm-3m", "share_of_atoms": 0.25, "formation_energy_eV_per_atom": -0.636, "structure_is_from": "the Materials Project"}, {"formula": "TiPt", "space_group": "P2_1/m", "share_of_atoms": 0.25, "formation_energy_eV_per_atom": -1.005, "structure_is_by_analogy": true}], "energy_above_that_mixture_meV_per_atom": -20}, "notes_on_the_results": {"notes": ["The formation energy is relative to ω-Ti (lower in r²SCAN than its usual form), ferromagnetic fcc Co (lower in r²SCAN than its usual form), ferromagnetic fcc Ni, fcc Pt and fcc Al.", "The magnetic order is undecided, since the lowest states are too close to rank with confidence."]}, "run_times": {"relaxation_and_ground_state": ["The learned potential PET-OMat, first guess at the structure, which DFT may not use (8 atoms): 9 s on 4 vCPUs (AMD EPYC).", "r²SCAN single point, 10 runs: from 10 s (8 atoms, 392 k-points, light settings) to 45 s (16 atoms, 200 k-points, spin-polarised, light settings) on 4 vCPUs (AMD EPYC), summing to 4.3 min.", "r²SCAN single point, 5 runs (spin-polarised): from 17 s (16 atoms, 256 k-points, light settings) to 45 s (16 atoms, 384 k-points) on 16 vCPUs (AMD EPYC), summing to 2.3 min.", "r²SCAN relaxation, 3 runs (spin-polarised): from 14 s (8 atoms, 360 k-points, 4 steps) to 47 s (16 atoms, 384 k-points, 4 steps) on 16 vCPUs (AMD EPYC), summing to 1.7 min.", "r²SCAN single point with band energies (16 atoms, 384 k-points, bands at 192 k-points, spin-polarised): 74 s on 16 vCPUs (AMD EPYC).", "r²SCAN single point with density of states (16 atoms, 108 k-points, 864-point k-mesh for the density of states, spin-polarised): 42 s on 16 vCPUs (AMD EPYC).", "r²SCAN+SOC single point with density of states (16 atoms, 108 k-points, 864-point k-mesh for the density of states): 93 s on 16 vCPUs (AMD EPYC).", "Together these used 2.3 vCPU-hours."]}}